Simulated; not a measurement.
{"formula": "Cs2GeW3O12", "space_group": "C2", "property": "electric field gradients and quadrupole couplings", "method": {"name": "r²SCAN", "program": "dft", "known_error": "In our tests on 74 crystals, 83 quadrupole couplings of various elements lay typically 10% from the measured ones, and within 25% four times in five, though small ones can be far off."}, "notes": ["The gradients are for atoms at rest. Vzz is the tensor's principal value of largest size. A coupling is the size of eQVzz/h, for the isotope's tabulated quadrupole moment Q (Stone, IAEA, INDC(NDS)-0833, 2021). A site's number counts its element's sites in the structure's order.", "Spin–orbit coupling is left out, which can move the gradients at and beside W. In our tests it moved some heavy elements' by next to nothing, and Bi's in Bi₂Se₃ by over half.", "We haven't compared a gradient at W1 and W2 with measurement, so the known error doesn't cover it.", "The remaining notes are on the crystal's structure and ground state.", "In a wide-gap oxide of Ti, V, Nb, Ta, Mo or W, the gap in r²SCAN is typically 0 to 15% below the measured edge of absorption, by our tests."], "caution": "Some of these results are doubtful; see the notes after them.", "structure": {"cell": {"a": 12.093, "b": 7.357, "c": 7.081, "beta": 122.8}, "sites": [["Cs", "4c", 0.1296, 0, 0.373], ["Ge", "2a", 0, 0.4742, 0], ["W", "2b", 0, 0.5122, 0.5], ["W", "4c", 0.2481, 0.2563, 0.9802], ["O", "4c", 0.0576, 0.4766, 0.3058], ["O", "4c", 0.1235, 0.6564, 0.0571], ["O", "4c", 0.1246, 0.2939, 0.0572], ["O", "4c", 0.1284, 0.6721, 0.6848], ["O", "4c", 0.1318, 0.3014, 0.6831], ["O", "4c", 0.1837, 0.9833, 0.9449]], "relaxed_in": "r²SCAN", "starting_structure": "a guess, made by putting other elements into another crystal's structure, and relaxing or resizing it with learned potentials"}, "values": {"sites": {"Cs": {"Vzz_1e21_V_per_m2": -2.34, "asymmetry": 0.39, "isotope": "133Cs", "quadrupole_coupling_size_MHz": 0.194, "highest_NQR_line_MHz": 0.041}, "Ge": {"Vzz_1e21_V_per_m2": -1.41, "asymmetry": 0.12, "isotope": "73Ge", "quadrupole_coupling_size_MHz": 6.67, "highest_NQR_line_MHz": 1.11}, "W1": {"Vzz_1e21_V_per_m2": -35.0, "asymmetry": 0.4}, "W2": {"Vzz_1e21_V_per_m2": -36.9, "asymmetry": 0.08}, "O1": {"Vzz_1e21_V_per_m2": 6.75, "asymmetry": 0.41, "Vzz_axis": "towards a neighbouring Ge", "isotope": "17O", "quadrupole_coupling_size_MHz": 4.18, "highest_NQR_line_MHz": 1.22}, "O2": {"Vzz_1e21_V_per_m2": 5.09, "asymmetry": 0.31, "Vzz_axis": "towards a neighbouring Ge", "isotope": "17O", "quadrupole_coupling_size_MHz": 3.15, "highest_NQR_line_MHz": 0.927}, "O3": {"Vzz_1e21_V_per_m2": 7.84, "asymmetry": 0.28, "Vzz_axis": "towards a neighbouring Ge", "isotope": "17O", "quadrupole_coupling_size_MHz": 4.85, "highest_NQR_line_MHz": 1.43}, "O4": {"Vzz_1e21_V_per_m2": -3.19, "asymmetry": 0.8, "Vzz_axis": "at 70° to its shortest bond (to W)", "isotope": "17O", "quadrupole_coupling_size_MHz": 1.97, "highest_NQR_line_MHz": 0.539}, "O5": {"Vzz_1e21_V_per_m2": 3.4, "asymmetry": 0.95, "Vzz_axis": "at 36° to its shortest bond (to W)", "isotope": "17O", "quadrupole_coupling_size_MHz": 2.1, "highest_NQR_line_MHz": 0.561}, "O6": {"Vzz_1e21_V_per_m2": 3.64, "asymmetry": 0.8, "Vzz_axis": "at 38° to its shortest bond (to W)", "isotope": "17O", "quadrupole_coupling_size_MHz": 2.25, "highest_NQR_line_MHz": 0.615}}}, "ground_state": {"method": "r²SCAN", "program": "dft", "energy_above_hull_meV_per_atom": 0, "magnetic_order": "none"}, "notes_on_the_results": {"notes": ["By Löwdin's projections, O1's p orbital along the axis of Vzz holds 1.54 electrons, and the two across it 1.70 each on average; O2's p orbital along the axis of Vzz holds 1.56 electrons, and the two across it 1.68 each on average; O3's p orbital along the axis of Vzz holds 1.52 electrons, and the two across it 1.71 each on average. These counts move charge from anions to cations, so they compare only between sites with like neighbours, and to about 0.03 electron. In our tests an imbalance of under 0.2 electron followed the gradient poorly.", "Where the asymmetry is near 1, Vzz's sign and axis say little."]}, "run_times": {"this_property": ["r²SCAN single point with electric field gradients (18 atoms, 144 k-points): 11 s on 16 vCPUs (AMD EPYC).", "r²SCAN single point (18 atoms, 144 k-points): 22 s on 16 vCPUs (Intel Xeon).", "Together these used 8.8 vCPU-minutes."]}}